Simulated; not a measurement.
{"material": "amorphous Y₀.₈Al₀.₂O₁.₅ on 4H-SiC", "family": "amorphous insulators on GaN and silicon carbide", "design": {"channel": "4H-SiC", "host": "Y", "guest": "Al", "share": 0.2, "nitrogen": 0}, "what": "one periodic stack of amorphous Y₀.₈Al₀.₂O₁.₅ and 4H-SiC(0001), with two interfaces", "formula": "Al8Y32C120H24O72Si120", "method": "Quenched from the melt with the learned potential PET-MAD, and partly relaxed in r²SCAN with the channel's inner planes held. The barriers use this stack's line-up, HSE06 edges for the channel, and dielectric-dependent PBE0 edges for the vibrating glass. The channel is two mirrored halves, whose backs are capped with hydrogen and face each other across a gap.", "check_against_measurements": {"summary": "Barriers for holes were compared with 18 photoemission values from three groups, mostly of simple oxides on GaN. A change of insulator within one group's values was 0.63 eV off, against 1.03 eV for predicting no change, but among the metal oxides alone it was hardly better than predicting no change. Barriers for electrons failed the same check (1.6 eV off, no better than no change), and oxynitrides, the interface's own dipole and the other properties are unchecked.", "properties": {"barrier for holes": {"bar": "missed, with an error in a change of 0.63 eV, where 0.5 was allowed and predicting no change gives 1.03", "least_change_taken_as_resolved": "0.65 eV"}}, "failed": {"barrier for electrons": "an error in a change of 1.63 eV, against a bar of 0.50 and 1.60 for predicting no change"}}, "known_limit": "Against 12 measured cases on GaN and SiC, ten of this method's conduction edges were within about 0.8 eV, as often high as low. MgO's was about 3 eV too low, and that of an oxide of Al and Ti 1.5 eV too high. So a change in the barrier for electrons between insulators was no better than predicting none.", "caveats": ["By our own rule, a cell is partly crystallised if its cations' strongest Bragg peak is over half a perfect crystal's. Glassy ones have 0.15 to 0.4 of it, and some lie between.", "The hybrid's gaps of these glasses can miss those of real films by about 2 eV either way. Silica's is 9.9 eV against a measured 8.9 (Afanas'ev and Stesmans, 2000), and MgO's barriers on GaN are 2.3 eV for holes and 0.1 for electrons, against a measured 1.2 and 2.8 (Supardan and colleagues, 2019)."], "quench_ps": 13.8, "partly_crystallised": false, "strongest_bragg_peak_of_the_cations": 0.381, "barriers_ev": {"electrons": 0.277, "holes": 2.678}, "r2scan_gap_at_one_k_point_ev": 2.515, "largest_force_left_ev_angstrom": 0.055, "structure_from_learned_potential": {"lattice_angstrom": [[9.228, 5.328, 0.0], [-9.228, 5.328, 0.0], [0.0, 0.0, 46.331]], "sites_fractional": [["Si", 0.9996, 0.502, 0.5931], ["Si", 0.1637, 0.8328, 0.5915], ["Si", 0.9967, 0.9989, 0.592], ["Si", 0.1674, 0.3387, 0.5907], ["Si", 0.3333, 0.6701, 0.5933], ["Si", 0.3285, 0.1673, 0.5929], ["Si", 0.5014, 0.508, 0.5914], ["Si", 0.6658, 0.8328, 0.5897], ["Si", 0.4991, 0.0012, 0.5908], ["Si", 0.6668, 0.3368, 0.5924], ["Si", 0.8301, 0.6711, 0.5911], ["Si", 0.8285, 0.1637, 0.5924], ["C", 0.1656, 0.6668, 0.5786], ["C", 0.331, 0.0021, 0.5786], ["C", 0.1647, 0.1682, 0.5784], ["C", 0.3343, 0.5048, 0.578], ["C", 0.4987, 0.8344, 0.5778], ["C", 0.4973, 0.3352, 0.5796], ["C", 0.6659, 0.6678, 0.5764], ["C", 0.8322, 0.001, 0.5777], ["C", 0.6655, 0.1693, 0.5781], ["C", 0.8337, 0.5036, 0.5789], ["C", 0.9986, 0.8341, 0.5778], ["C", 0.9964, 0.3338, 0.579], ["Si", 0.1664, 0.6663, 0.5376], ["Si", 0.3328, 0.0006, 0.5374], ["Si", 0.1665, 0.1668, 0.5375], ["Si", 0.3337, 0.5012, 0.5373], ["Si", 0.4993, 0.8331, 0.5372], ["Si", 0.4992, 0.3334, 0.5378], ["Si", 0.6665, 0.6666, 0.5364], ["Si", 0.8334, 0.0005, 0.5371], ["Si", 0.6667, 0.1672, 0.5373], ["Si", 0.8338, 0.5007, 0.5376], ["Si", 0.9996, 0.8333, 0.5372], ["Si", 0.999, 0.3334, 0.5376], ["C", 0.1667, 0.5, 0.5237], ["C", 0.3333, 0.8333, 0.5237], ["C", 0.1667, 1.0, 0.5237], ["C", 0.3333, 0.3333, 0.5237], ["C", 0.5, 0.6667, 0.5237], ["C", 0.5, 0.1667, 0.5237], ["C", 0.6667, 0.5, 0.5237], ["C", 0.8333, 0.8333, 0.5237], ["C", 0.6667, 1.0, 0.5237], ["C", 0.8333, 0.3333, 0.5237], ["C", 0.0, 0.6667, 0.5237], ["C", 0.0, 0.1667, 0.5237], ["Si", 0.1667, 0.5, 0.4828], ["Si", 0.3333, 0.8333, 0.4828], ["Si", 0.1667, 1.0, 0.4828], ["Si", 0.3333, 0.3333, 0.4828], ["Si", 0.5, 0.6667, 0.4828], ["Si", 0.5, 0.1667, 0.4828], ["Si", 0.6667, 0.5, 0.4828], ["Si", 0.8333, 0.8333, 0.4828], ["Si", 0.6667, 1.0, 0.4828], ["Si", 0.8333, 0.3333, 0.4828], ["Si", 0.0, 0.6667, 0.4828], ["Si", 0.0, 0.1667, 0.4828], ["C", 0.1667, 0.6667, 0.4692], ["C", 0.3333, 0.0, 0.4692], ["C", 0.1667, 0.1667, 0.4692], ["C", 0.3333, 0.5, 0.4692], ["C", 0.5, 0.8333, 0.4692], ["C", 0.5, 0.3333, 0.4692], ["C", 0.6667, 0.6667, 0.4692], ["C", 0.8333, 0.0, 0.4692], ["C", 0.6667, 0.1667, 0.4692], ["C", 0.8333, 0.5, 0.4692], ["C", 0.0, 0.8333, 0.4692], ["C", 0.0, 0.3333, 0.4692], ["Si", 0.1667, 0.6667, 0.4284], ["Si", 0.3333, 0.0, 0.4284], ["Si", 0.1667, 0.1667, 0.4284], ["Si", 0.3333, 0.5, 0.4284], ["Si", 0.5, 0.8333, 0.4284], ["Si", 0.5, 0.3333, 0.4284], ["Si", 0.6667, 0.6667, 0.4284], ["Si", 0.8333, 0.0, 0.4284], ["Si", 0.6667, 0.1667, 0.4284], ["Si", 0.8333, 0.5, 0.4284], ["Si", 0.0, 0.8333, 0.4284], ["Si", 0.0, 0.3333, 0.4284], ["C", 1.0, 0.5, 0.415], ["C", 0.1667, 0.8333, 0.415], ["C", 0.0, 0.0, 0.415], ["C", 0.1667, 0.3333, 0.415], ["C", 0.3333, 0.6667, 0.415], ["C", 0.3333, 0.1667, 0.415], ["C", 0.5, 0.5, 0.415], ["C", 0.6667, 0.8333, 0.415], ["C", 0.5, 1.0, 0.415], ["C", 0.6667, 0.3333, 0.415], ["C", 0.8333, 0.6667, 0.415], ["C", 0.8333, 0.1667, 0.415], ["Si", 1.0, 0.5, 0.3741], ["Si", 0.1667, 0.8333, 0.3741], ["Si", 0.0, 0.0, 0.3741], ["Si", 0.1667, 0.3333, 0.3741], ["Si", 0.3333, 0.6667, 0.3741], ["Si", 0.3333, 0.1667, 0.3741], ["Si", 0.5, 0.5, 0.3741], ["Si", 0.6667, 0.8333, 0.3741], ["Si", 0.5, 1.0, 0.3741], ["Si", 0.6667, 0.3333, 0.3741], ["Si", 0.8333, 0.6667, 0.3741], ["Si", 0.8333, 0.1667, 0.3741], ["C", 0.1667, 0.6667, 0.3605], ["C", 0.3333, 0.0, 0.3605], ["C", 0.1667, 0.1667, 0.3605], ["C", 0.3333, 0.5, 0.3605], ["C", 0.5, 0.8333, 0.3605], ["C", 0.5, 0.3333, 0.3605], ["C", 0.6667, 0.6667, 0.3605], ["C", 0.8333, 0.0, 0.3605], ["C", 0.6667, 0.1667, 0.3605], ["C", 0.8333, 0.5, 0.3605], ["C", 0.0, 0.8333, 0.3605], ["C", 0.0, 0.3333, 0.3605], ["H", 0.1667, 0.6667, 0.3374], ["H", 0.3333, 0.0, 0.3374], ["H", 0.1667, 0.1667, 0.3374], ["H", 0.3333, 0.5, 0.3374], ["H", 0.5, 0.8333, 0.3374], ["H", 0.5, 0.3333, 0.3374], ["H", 0.6667, 0.6667, 0.3374], ["H", 0.8333, 0.0, 0.3374], ["H", 0.6667, 0.1667, 0.3374], ["H", 0.8333, 0.5, 0.3374], ["H", 0.0, 0.8333, 0.3374], ["H", 0.0, 0.3333, 0.3374], ["Si", 0.0017, 0.5004, 0.999], ["Si", 0.167, 0.8336, 0.0025], ["Si", 0.0057, 0.0034, 0.0014], ["Si", 0.1707, 0.3374, 0.9998], ["Si", 0.3396, 0.668, 0.0003], ["Si", 0.339, 0.1746, 0.0], ["Si", 0.5059, 0.5042, 0.9971], ["Si", 0.6695, 0.8395, 0.0023], ["Si", 0.5009, 0.9995, 0.0004], ["Si", 0.6693, 0.3358, 0.997], ["Si", 0.8393, 0.6707, 0.9973], ["Si", 0.839, 0.172, 0.002], ["C", 0.1687, 0.6664, 0.0133], ["C", 0.3359, 0.0044, 0.0139], ["C", 0.172, 0.1709, 0.0135], ["C", 0.3392, 0.5009, 0.0131], ["C", 0.5025, 0.8368, 0.0148], ["C", 0.5054, 0.3386, 0.0124], ["C", 0.671, 0.6699, 0.012], ["C", 0.838, 0.0048, 0.015], ["C", 0.6686, 0.169, 0.0124], ["C", 0.8351, 0.5023, 0.0118], ["C", 0.0006, 0.8338, 0.0141], ["C", 0.0038, 0.3374, 0.0143], ["Si", 0.1666, 0.6658, 0.0542], ["Si", 0.3339, 0.0011, 0.0546], ["Si", 0.168, 0.1677, 0.0544], ["Si", 0.3349, 0.4999, 0.0539], ["Si", 0.5002, 0.834, 0.0549], ["Si", 0.5011, 0.3348, 0.0536], ["Si", 0.6672, 0.6664, 0.0536], ["Si", 0.8341, 0.0009, 0.0551], ["Si", 0.6668, 0.1674, 0.054], ["Si", 0.8333, 0.5004, 0.0534], ["Si", 0.9992, 0.8327, 0.0546], ["Si", 0.0008, 0.3344, 0.0546], ["C", 0.1667, 0.5, 0.0678], ["C", 0.3333, 0.8333, 0.0678], ["C", 0.1667, 1.0, 0.0678], ["C", 0.3333, 0.3333, 0.0678], ["C", 0.5, 0.6667, 0.0678], ["C", 0.5, 0.1667, 0.0678], ["C", 0.6667, 0.5, 0.0678], ["C", 0.8333, 0.8333, 0.0678], ["C", 0.6667, 1.0, 0.0678], ["C", 0.8333, 0.3333, 0.0678], ["C", 0.0, 0.6667, 0.0678], ["C", 0.0, 0.1667, 0.0678], ["Si", 0.1667, 0.5, 0.1087], ["Si", 0.3333, 0.8333, 0.1087], ["Si", 0.1667, 1.0, 0.1087], ["Si", 0.3333, 0.3333, 0.1087], ["Si", 0.5, 0.6667, 0.1087], ["Si", 0.5, 0.1667, 0.1087], ["Si", 0.6667, 0.5, 0.1087], ["Si", 0.8333, 0.8333, 0.1087], ["Si", 0.6667, 1.0, 0.1087], ["Si", 0.8333, 0.3333, 0.1087], ["Si", 0.0, 0.6667, 0.1087], ["Si", 0.0, 0.1667, 0.1087], ["C", 0.1667, 0.6667, 0.1223], ["C", 0.3333, 0.0, 0.1223], ["C", 0.1667, 0.1667, 0.1223], ["C", 0.3333, 0.5, 0.1223], ["C", 0.5, 0.8333, 0.1223], ["C", 0.5, 0.3333, 0.1223], ["C", 0.6667, 0.6667, 0.1223], ["C", 0.8333, 0.0, 0.1223], ["C", 0.6667, 0.1667, 0.1223], ["C", 0.8333, 0.5, 0.1223], ["C", 0.0, 0.8333, 0.1223], ["C", 0.0, 0.3333, 0.1223], ["Si", 0.1667, 0.6667, 0.163], ["Si", 0.3333, 0.0, 0.163], ["Si", 0.1667, 0.1667, 0.163], ["Si", 0.3333, 0.5, 0.163], ["Si", 0.5, 0.8333, 0.163], ["Si", 0.5, 0.3333, 0.163], ["Si", 0.6667, 0.6667, 0.163], ["Si", 0.8333, 0.0, 0.163], ["Si", 0.6667, 0.1667, 0.163], ["Si", 0.8333, 0.5, 0.163], ["Si", 0.0, 0.8333, 0.163], ["Si", 0.0, 0.3333, 0.163], ["C", 1.0, 0.5, 0.1765], ["C", 0.1667, 0.8333, 0.1765], ["C", 0.0, 0.0, 0.1765], ["C", 0.1667, 0.3333, 0.1765], ["C", 0.3333, 0.6667, 0.1765], ["C", 0.3333, 0.1667, 0.1765], ["C", 0.5, 0.5, 0.1765], ["C", 0.6667, 0.8333, 0.1765], ["C", 0.5, 1.0, 0.1765], ["C", 0.6667, 0.3333, 0.1765], ["C", 0.8333, 0.6667, 0.1765], ["C", 0.8333, 0.1667, 0.1765], ["Si", 1.0, 0.5, 0.2174], ["Si", 0.1667, 0.8333, 0.2174], ["Si", 0.0, 0.0, 0.2174], ["Si", 0.1667, 0.3333, 0.2174], ["Si", 0.3333, 0.6667, 0.2174], ["Si", 0.3333, 0.1667, 0.2174], ["Si", 0.5, 0.5, 0.2174], ["Si", 0.6667, 0.8333, 0.2174], ["Si", 0.5, 1.0, 0.2174], ["Si", 0.6667, 0.3333, 0.2174], ["Si", 0.8333, 0.6667, 0.2174], ["Si", 0.8333, 0.1667, 0.2174], ["C", 0.1667, 0.6667, 0.231], ["C", 0.3333, 0.0, 0.231], ["C", 0.1667, 0.1667, 0.231], ["C", 0.3333, 0.5, 0.231], ["C", 0.5, 0.8333, 0.231], ["C", 0.5, 0.3333, 0.231], ["C", 0.6667, 0.6667, 0.231], ["C", 0.8333, 0.0, 0.231], ["C", 0.6667, 0.1667, 0.231], ["C", 0.8333, 0.5, 0.231], ["C", 0.0, 0.8333, 0.231], ["C", 0.0, 0.3333, 0.231], ["H", 0.1667, 0.6667, 0.2541], ["H", 0.3333, 0.0, 0.2541], ["H", 0.1667, 0.1667, 0.2541], ["H", 0.3333, 0.5, 0.2541], ["H", 0.5, 0.8333, 0.2541], ["H", 0.5, 0.3333, 0.2541], ["H", 0.6667, 0.6667, 0.2541], ["H", 0.8333, 0.0, 0.2541], ["H", 0.6667, 0.1667, 0.2541], ["H", 0.8333, 0.5, 0.2541], ["H", 0.0, 0.8333, 0.2541], ["H", 0.0, 0.3333, 0.2541], ["O", 0.0922, 0.4265, 0.8354], ["O", 0.5202, 0.615, 0.7426], ["Al", 0.7198, 0.3644, 0.7727], ["Y", 0.978, 0.6762, 0.6563], ["O", 0.7058, 0.0508, 0.8205], ["Y", 0.2573, 0.6768, 0.8279], ["O", 0.1581, 0.3374, 0.9651], ["Y", 0.0687, 0.9182, 0.7198], ["O", 0.2948, 0.1185, 0.8236], ["O", 0.9727, 0.1166, 0.8192], ["O", 0.8358, 0.7571, 0.7314], ["Y", 0.5667, 0.1269, 0.7165], ["O", 0.7326, 0.3531, 0.7345], ["O", 0.9984, 0.5038, 0.6295], ["O", 0.2978, 0.8848, 0.7929], ["O", 0.769, 0.4209, 0.8396], ["O", 0.8119, 0.1498, 0.6277], ["O", 0.9245, 0.5054, 0.6876], ["O", 0.0151, 0.2969, 0.6759], ["Y", 0.1056, 0.4818, 0.8865], ["O", 0.3235, 0.6098, 0.8649], ["O", 0.166, 0.175, 0.8715], ["O", 0.5418, 0.7428, 0.9068], ["O", 0.0209, 0.7867, 0.821], ["O", 0.857, 0.1747, 0.9654], ["Al", 0.9372, 0.1679, 0.7069], ["O", 0.96, 0.5696, 0.8885], ["Y", 0.5381, 0.3018, 0.8409], ["Y", 0.8663, 0.2956, 0.823], ["Y", 0.6852, 0.7073, 0.9334], ["O", 0.6606, 0.7884, 0.6789], ["O", 0.348, 0.1706, 0.9634], ["O", 0.6662, 0.8191, 0.6248], ["Al", 0.7968, 0.9479, 0.8205], ["O", 0.9963, 0.4842, 0.9635], ["O", 0.6775, 0.5538, 0.6752], ["O", 0.8224, 0.9441, 0.9193], ["Y", 0.818, 0.3118, 0.6591], ["Y", 0.2117, 0.509, 0.6613], ["O", 0.7733, 0.8459, 0.8526], ["O", 0.2488, 0.3091, 0.7803], ["Y", 0.6351, 0.9544, 0.6565], ["Y", 0.5247, 0.9591, 0.7899], ["O", 0.4627, 0.7343, 0.809], ["Y", 0.9443, 0.0221, 0.8822], ["Al", 0.324, 0.0019, 0.9538], ["O", 0.2317, 0.579, 0.7099], ["O", 0.0155, 0.861, 0.8903], ["Y", 0.5531, 0.606, 0.7891], ["Y", 0.3395, 0.1584, 0.7686], ["Y", 0.2984, 0.8023, 0.7234], ["Y", 0.4054, 0.7975, 0.9293], ["Y", 0.3054, 0.4205, 0.7264], ["Y", 0.675, 0.8408, 0.7247], ["Y", 0.2608, 0.0293, 0.88], ["Y", 0.9934, 0.4784, 0.7301], ["Y", 0.0103, 0.15, 0.7701], ["O", 0.1595, 0.8288, 0.6268], ["Y", 0.0404, 0.7084, 0.9277], ["O", 0.4774, 0.9897, 0.9648], ["Al", 0.0122, 0.3379, 0.9481], ["O", 0.8511, 0.6789, 0.9616], ["O", 0.8456, 0.0489, 0.7384], ["O", 0.1465, 0.8355, 0.6855], ["O", 0.717, 0.5298, 0.7769], ["O", 0.8196, 0.6825, 0.6268], ["O", 0.4968, 0.9945, 0.6261], ["O", 0.4752, 0.232, 0.8859], ["O", 0.5358, 0.1973, 0.6763], ["O", 0.4536, 0.3304, 0.7356], ["O", 0.3201, 0.1648, 0.6297], ["Al", 0.8497, 0.0134, 0.9531], ["O", 0.3012, 0.9442, 0.9187], ["O", 0.3162, 0.3787, 0.6795], ["O", 0.6602, 0.5644, 0.8953], ["O", 0.1746, 0.3515, 0.6257], ["O", 0.6835, 0.8652, 0.967], ["O", 0.034, 0.0734, 0.6973], ["O", 0.0597, 0.3074, 0.7339], ["O", 0.6613, 0.3304, 0.9618], ["O", 0.5243, 0.918, 0.7447], ["O", 0.5682, 0.2119, 0.7893], ["O", 0.3623, 0.6753, 0.9665], ["Y", 0.5415, 0.6564, 0.8662], ["O", 0.5204, 0.5313, 0.627], ["Y", 0.9273, 0.751, 0.7767], ["Y", 0.5371, 0.3506, 0.9287], ["O", 0.4746, 0.4623, 0.8314], ["O", 0.7607, 0.8243, 0.7917], ["O", 0.9953, 0.9957, 0.6268], ["O", 0.9956, 0.2887, 0.912], ["O", 0.3314, 0.67, 0.6284], ["Y", 0.1137, 0.1716, 0.6549], ["Al", 0.67, 0.6815, 0.6486], ["Al", 0.2088, 0.9242, 0.8199], ["O", 0.8875, 0.3733, 0.7804], ["O", 0.5243, 0.5074, 0.9612], ["O", 0.7546, 0.1215, 0.6923], ["O", 0.2706, 0.8707, 0.8507], ["O", 0.192, 0.6393, 0.9194], ["O", 0.9971, 0.0055, 0.9666], ["Y", 0.4961, 0.3564, 0.6565], ["O", 0.0678, 0.7011, 0.7454], ["Y", 0.8758, 0.6602, 0.8608], ["O", 0.4501, 0.91, 0.6867], ["Y", 0.6702, 0.5227, 0.7224], ["Y", 0.2115, 0.2883, 0.8304], ["Y", 0.3363, 0.98, 0.6567], ["O", 0.3239, 0.0229, 0.7308], ["O", 0.6719, 0.3444, 0.6276], ["O", 0.1716, 0.8447, 0.9671], ["O", 0.0898, 0.9966, 0.766]]}, "structure_after_r2scan": {"lattice_angstrom": [[9.228, 5.328, 0.0], [-9.228, 5.328, 0.0], [0.0, 0.0, 46.331]], "sites_fractional": [["Si", 0.9987, 0.4989, 0.5931], ["Si", 0.1618, 0.8294, 0.5915], ["Si", 0.9955, 0.9965, 0.5917], ["Si", 0.1662, 0.336, 0.5906], ["Si", 0.3325, 0.6677, 0.5932], ["Si", 0.3274, 0.1636, 0.5927], ["Si", 0.5004, 0.5048, 0.5912], ["Si", 0.665, 0.83, 0.5896], ["Si", 0.4983, 0.9985, 0.5909], ["Si", 0.6669, 0.3339, 0.5922], ["Si", 0.8293, 0.6687, 0.5908], ["Si", 0.8278, 0.1606, 0.5922], ["C", 0.1647, 0.6643, 0.5787], ["C", 0.33, 0.9988, 0.5788], ["C", 0.1642, 0.1662, 0.5784], ["C", 0.3334, 0.5022, 0.578], ["C", 0.4982, 0.8323, 0.5779], ["C", 0.4969, 0.3326, 0.5797], ["C", 0.6649, 0.6653, 0.5763], ["C", 0.831, 0.9983, 0.5776], ["C", 0.6648, 0.1666, 0.5781], ["C", 0.8333, 0.5015, 0.5789], ["C", 0.9978, 0.832, 0.5777], ["C", 0.9957, 0.3313, 0.5789], ["Si", 0.1661, 0.6658, 0.5377], ["Si", 0.3325, 0.9999, 0.5375], ["Si", 0.1664, 0.1664, 0.5374], ["Si", 0.3337, 0.5009, 0.5373], ["Si", 0.4993, 0.8328, 0.5372], ["Si", 0.4991, 0.3329, 0.5378], ["Si", 0.6664, 0.6662, 0.5364], ["Si", 0.833, 1.0, 0.5371], ["Si", 0.6665, 0.1667, 0.5374], ["Si", 0.8338, 0.5004, 0.5376], ["Si", 0.9995, 0.8329, 0.5372], ["Si", 0.9987, 0.333, 0.5376], ["C", 0.1667, 0.5, 0.5237], ["C", 0.3333, 0.8333, 0.5237], ["C", 0.1667, 1.0, 0.5237], ["C", 0.3333, 0.3333, 0.5237], ["C", 0.5, 0.6667, 0.5237], ["C", 0.5, 0.1667, 0.5237], ["C", 0.6667, 0.5, 0.5237], ["C", 0.8333, 0.8333, 0.5237], ["C", 0.6667, 1.0, 0.5237], ["C", 0.8333, 0.3333, 0.5237], ["C", 0.0, 0.6667, 0.5237], ["C", 0.0, 0.1667, 0.5237], ["Si", 0.1667, 0.5, 0.4828], ["Si", 0.3333, 0.8333, 0.4828], ["Si", 0.1667, 1.0, 0.4828], ["Si", 0.3333, 0.3333, 0.4828], ["Si", 0.5, 0.6667, 0.4828], ["Si", 0.5, 0.1667, 0.4828], ["Si", 0.6667, 0.5, 0.4828], ["Si", 0.8333, 0.8333, 0.4828], ["Si", 0.6667, 1.0, 0.4828], ["Si", 0.8333, 0.3333, 0.4828], ["Si", 0.0, 0.6667, 0.4828], ["Si", 0.0, 0.1667, 0.4828], ["C", 0.1667, 0.6667, 0.4692], ["C", 0.3333, 0.0, 0.4692], ["C", 0.1667, 0.1667, 0.4692], ["C", 0.3333, 0.5, 0.4692], ["C", 0.5, 0.8333, 0.4692], ["C", 0.5, 0.3333, 0.4692], ["C", 0.6667, 0.6667, 0.4692], ["C", 0.8333, 0.0, 0.4692], ["C", 0.6667, 0.1667, 0.4692], ["C", 0.8333, 0.5, 0.4692], ["C", 0.0, 0.8333, 0.4692], ["C", 0.0, 0.3333, 0.4692], ["Si", 0.1667, 0.6667, 0.4284], ["Si", 0.3333, 0.0, 0.4284], ["Si", 0.1667, 0.1667, 0.4284], ["Si", 0.3333, 0.5, 0.4284], ["Si", 0.5, 0.8333, 0.4284], ["Si", 0.5, 0.3333, 0.4284], ["Si", 0.6667, 0.6667, 0.4284], ["Si", 0.8333, 0.0, 0.4284], ["Si", 0.6667, 0.1667, 0.4284], ["Si", 0.8333, 0.5, 0.4284], ["Si", 0.0, 0.8333, 0.4284], ["Si", 0.0, 0.3333, 0.4284], ["C", 1.0, 0.5, 0.415], ["C", 0.1667, 0.8333, 0.415], ["C", 0.0, 0.0, 0.415], ["C", 0.1667, 0.3333, 0.415], ["C", 0.3333, 0.6667, 0.415], ["C", 0.3333, 0.1667, 0.415], ["C", 0.5, 0.5, 0.415], ["C", 0.6667, 0.8333, 0.415], ["C", 0.5, 1.0, 0.415], ["C", 0.6667, 0.3333, 0.415], ["C", 0.8333, 0.6667, 0.415], ["C", 0.8333, 0.1667, 0.415], ["Si", 1.0, 0.5, 0.3741], ["Si", 0.1667, 0.8333, 0.3741], ["Si", 0.0, 0.0, 0.3741], ["Si", 0.1667, 0.3333, 0.3741], ["Si", 0.3333, 0.6667, 0.3741], ["Si", 0.3333, 0.1667, 0.3741], ["Si", 0.5, 0.5, 0.3741], ["Si", 0.6667, 0.8333, 0.3741], ["Si", 0.5, 1.0, 0.3741], ["Si", 0.6667, 0.3333, 0.3741], ["Si", 0.8333, 0.6667, 0.3741], ["Si", 0.8333, 0.1667, 0.3741], ["C", 0.1667, 0.6667, 0.3605], ["C", 0.3333, 0.0, 0.3605], ["C", 0.1667, 0.1667, 0.3605], ["C", 0.3333, 0.5, 0.3605], ["C", 0.5, 0.8333, 0.3605], ["C", 0.5, 0.3333, 0.3605], ["C", 0.6667, 0.6667, 0.3605], ["C", 0.8333, 0.0, 0.3605], ["C", 0.6667, 0.1667, 0.3605], ["C", 0.8333, 0.5, 0.3605], ["C", 0.0, 0.8333, 0.3605], ["C", 0.0, 0.3333, 0.3605], ["H", 0.1667, 0.6667, 0.3374], ["H", 0.3333, 0.0, 0.3374], ["H", 0.1667, 0.1667, 0.3374], ["H", 0.3333, 0.5, 0.3374], ["H", 0.5, 0.8333, 0.3374], ["H", 0.5, 0.3333, 0.3374], ["H", 0.6667, 0.6667, 0.3374], ["H", 0.8333, 0.0, 0.3374], ["H", 0.6667, 0.1667, 0.3374], ["H", 0.8333, 0.5, 0.3374], ["H", 0.0, 0.8333, 0.3374], ["H", 0.0, 0.3333, 0.3374], ["Si", 0.0007, 0.4988, 0.9993], ["Si", 0.1653, 0.8308, 0.002], ["Si", 0.003, 0.0008, 0.0006], ["Si", 0.1696, 0.3349, 0.9999], ["Si", 0.3374, 0.6651, 0.0003], ["Si", 0.3369, 0.1706, 0.9998], ["Si", 0.5036, 0.5001, 0.9972], ["Si", 0.6677, 0.8368, 0.0017], ["Si", 0.5001, 0.9969, 0.0006], ["Si", 0.6682, 0.3326, 0.9973], ["Si", 0.8383, 0.668, 0.9975], ["Si", 0.8361, 0.1677, 0.0021], ["C", 0.1675, 0.6645, 0.0133], ["C", 0.3342, 0.0012, 0.0136], ["C", 0.1701, 0.1679, 0.0132], ["C", 0.3377, 0.4986, 0.0131], ["C", 0.5012, 0.8338, 0.0146], ["C", 0.5035, 0.335, 0.0123], ["C", 0.6696, 0.6677, 0.0117], ["C", 0.8359, 0.0015, 0.0147], ["C", 0.6673, 0.1664, 0.0126], ["C", 0.8341, 0.4999, 0.0119], ["C", 0.0, 0.8326, 0.0137], ["C", 0.0018, 0.3346, 0.0141], ["Si", 0.1663, 0.6656, 0.0542], ["Si", 0.3334, 0.0005, 0.0545], ["Si", 0.1676, 0.167, 0.0542], ["Si", 0.3346, 0.4994, 0.0539], ["Si", 0.5001, 0.8334, 0.0548], ["Si", 0.5006, 0.334, 0.0536], ["Si", 0.6669, 0.6661, 0.0535], ["Si", 0.8338, 0.0003, 0.0549], ["Si", 0.6665, 0.1668, 0.054], ["Si", 0.8331, 0.5, 0.0534], ["Si", 0.9992, 0.8326, 0.0543], ["Si", 0.0004, 0.3339, 0.0545], ["C", 0.1667, 0.5, 0.0678], ["C", 0.3333, 0.8333, 0.0678], ["C", 0.1667, 1.0, 0.0678], ["C", 0.3333, 0.3333, 0.0678], ["C", 0.5, 0.6667, 0.0678], ["C", 0.5, 0.1667, 0.0678], ["C", 0.6667, 0.5, 0.0678], ["C", 0.8333, 0.8333, 0.0678], ["C", 0.6667, 1.0, 0.0678], ["C", 0.8333, 0.3333, 0.0678], ["C", 0.0, 0.6667, 0.0678], ["C", 0.0, 0.1667, 0.0678], ["Si", 0.1667, 0.5, 0.1087], ["Si", 0.3333, 0.8333, 0.1087], ["Si", 0.1667, 1.0, 0.1087], ["Si", 0.3333, 0.3333, 0.1087], ["Si", 0.5, 0.6667, 0.1087], ["Si", 0.5, 0.1667, 0.1087], ["Si", 0.6667, 0.5, 0.1087], ["Si", 0.8333, 0.8333, 0.1087], ["Si", 0.6667, 1.0, 0.1087], ["Si", 0.8333, 0.3333, 0.1087], ["Si", 0.0, 0.6667, 0.1087], ["Si", 0.0, 0.1667, 0.1087], ["C", 0.1667, 0.6667, 0.1223], ["C", 0.3333, 0.0, 0.1223], ["C", 0.1667, 0.1667, 0.1223], ["C", 0.3333, 0.5, 0.1223], ["C", 0.5, 0.8333, 0.1223], ["C", 0.5, 0.3333, 0.1223], ["C", 0.6667, 0.6667, 0.1223], ["C", 0.8333, 0.0, 0.1223], ["C", 0.6667, 0.1667, 0.1223], ["C", 0.8333, 0.5, 0.1223], ["C", 0.0, 0.8333, 0.1223], ["C", 0.0, 0.3333, 0.1223], ["Si", 0.1667, 0.6667, 0.163], ["Si", 0.3333, 0.0, 0.163], ["Si", 0.1667, 0.1667, 0.163], ["Si", 0.3333, 0.5, 0.163], ["Si", 0.5, 0.8333, 0.163], ["Si", 0.5, 0.3333, 0.163], ["Si", 0.6667, 0.6667, 0.163], ["Si", 0.8333, 0.0, 0.163], ["Si", 0.6667, 0.1667, 0.163], ["Si", 0.8333, 0.5, 0.163], ["Si", 0.0, 0.8333, 0.163], ["Si", 0.0, 0.3333, 0.163], ["C", 1.0, 0.5, 0.1765], ["C", 0.1667, 0.8333, 0.1765], ["C", 0.0, 0.0, 0.1765], ["C", 0.1667, 0.3333, 0.1765], ["C", 0.3333, 0.6667, 0.1765], ["C", 0.3333, 0.1667, 0.1765], ["C", 0.5, 0.5, 0.1765], ["C", 0.6667, 0.8333, 0.1765], ["C", 0.5, 1.0, 0.1765], ["C", 0.6667, 0.3333, 0.1765], ["C", 0.8333, 0.6667, 0.1765], ["C", 0.8333, 0.1667, 0.1765], ["Si", 1.0, 0.5, 0.2174], ["Si", 0.1667, 0.8333, 0.2174], ["Si", 0.0, 0.0, 0.2174], ["Si", 0.1667, 0.3333, 0.2174], ["Si", 0.3333, 0.6667, 0.2174], ["Si", 0.3333, 0.1667, 0.2174], ["Si", 0.5, 0.5, 0.2174], ["Si", 0.6667, 0.8333, 0.2174], ["Si", 0.5, 1.0, 0.2174], ["Si", 0.6667, 0.3333, 0.2174], ["Si", 0.8333, 0.6667, 0.2174], ["Si", 0.8333, 0.1667, 0.2174], ["C", 0.1667, 0.6667, 0.231], ["C", 0.3333, 0.0, 0.231], ["C", 0.1667, 0.1667, 0.231], ["C", 0.3333, 0.5, 0.231], ["C", 0.5, 0.8333, 0.231], ["C", 0.5, 0.3333, 0.231], ["C", 0.6667, 0.6667, 0.231], ["C", 0.8333, 0.0, 0.231], ["C", 0.6667, 0.1667, 0.231], ["C", 0.8333, 0.5, 0.231], ["C", 0.0, 0.8333, 0.231], ["C", 0.0, 0.3333, 0.231], ["H", 0.1667, 0.6667, 0.2541], ["H", 0.3333, 0.0, 0.2541], ["H", 0.1667, 0.1667, 0.2541], ["H", 0.3333, 0.5, 0.2541], ["H", 0.5, 0.8333, 0.2541], ["H", 0.5, 0.3333, 0.2541], ["H", 0.6667, 0.6667, 0.2541], ["H", 0.8333, 0.0, 0.2541], ["H", 0.6667, 0.1667, 0.2541], ["H", 0.8333, 0.5, 0.2541], ["H", 0.0, 0.8333, 0.2541], ["H", 0.0, 0.3333, 0.2541], ["O", 0.0704, 0.3956, 0.8368], ["O", 0.522, 0.5952, 0.7411], ["Al", 0.7196, 0.3386, 0.7734], ["Y", 0.9715, 0.6652, 0.6563], ["O", 0.6863, 0.0086, 0.8216], ["Y", 0.2449, 0.6348, 0.8285], ["O", 0.1569, 0.3344, 0.9653], ["Y", 0.0635, 0.9077, 0.7197], ["O", 0.2886, 0.0892, 0.8273], ["O", 0.9578, 0.085, 0.8219], ["O", 0.8343, 0.7374, 0.7311], ["Y", 0.5615, 0.1094, 0.7167], ["O", 0.7322, 0.3305, 0.7352], ["O", 0.9964, 0.4976, 0.6297], ["O", 0.2949, 0.8892, 0.7893], ["O", 0.7637, 0.3951, 0.8397], ["O", 0.8119, 0.1447, 0.6277], ["O", 0.9123, 0.4938, 0.6883], ["O", 0.0146, 0.2923, 0.6775], ["Y", 0.1028, 0.4596, 0.8876], ["O", 0.3125, 0.5357, 0.8606], ["O", 0.1582, 0.1519, 0.8733], ["O", 0.5285, 0.715, 0.9063], ["O", 0.0209, 0.7573, 0.8211], ["O", 0.8519, 0.1687, 0.9655], ["Al", 0.9367, 0.1521, 0.7074], ["O", 0.9518, 0.5417, 0.89], ["Y", 0.5325, 0.2726, 0.8397], ["Y", 0.8481, 0.2552, 0.8252], ["Y", 0.6819, 0.696, 0.9345], ["O", 0.6589, 0.7798, 0.6786], ["O", 0.3458, 0.1636, 0.9632], ["O", 0.6642, 0.8137, 0.6247], ["Al", 0.7851, 0.9142, 0.8208], ["O", 0.9978, 0.4846, 0.9633], ["O", 0.6759, 0.5457, 0.675], ["O", 0.8142, 0.9346, 0.9176], ["Y", 0.8139, 0.3014, 0.6594], ["Y", 0.2143, 0.5033, 0.6607], ["O", 0.7637, 0.8053, 0.8519], ["O", 0.2416, 0.2855, 0.7848], ["Y", 0.6325, 0.9463, 0.6564], ["Y", 0.5116, 0.9274, 0.7896], ["O", 0.4325, 0.6938, 0.8035], ["Y", 0.9383, 0.9865, 0.8803], ["Al", 0.3238, 0.9951, 0.9536], ["O", 0.2292, 0.565, 0.7095], ["O", 0.014, 0.8345, 0.8896], ["Y", 0.5445, 0.5734, 0.7878], ["Y", 0.3304, 0.1314, 0.7702], ["Y", 0.2909, 0.788, 0.7232], ["Y", 0.4114, 0.7938, 0.9298], ["Y", 0.3064, 0.4038, 0.7248], ["Y", 0.6738, 0.8228, 0.7248], ["Y", 0.261, 0.0108, 0.8791], ["Y", 0.993, 0.4581, 0.7282], ["Y", 0.0061, 0.1384, 0.7723], ["O", 0.1543, 0.8223, 0.627], ["Y", 0.035, 0.6852, 0.9286], ["O", 0.4777, 0.9855, 0.965], ["Al", 0.0076, 0.3315, 0.9497], ["O", 0.8501, 0.6732, 0.9617], ["O", 0.8501, 0.0295, 0.7385], ["O", 0.1419, 0.8201, 0.686], ["O", 0.7214, 0.5077, 0.7765], ["O", 0.8175, 0.6771, 0.6267], ["O", 0.4956, 0.9917, 0.6262], ["O", 0.47, 0.2181, 0.885], ["O", 0.5393, 0.1919, 0.6768], ["O", 0.4491, 0.3128, 0.7379], ["O", 0.3185, 0.1582, 0.6295], ["Al", 0.8455, 0.0094, 0.9513], ["O", 0.3132, 0.9431, 0.9183], ["O", 0.3178, 0.3679, 0.6788], ["O", 0.6587, 0.5452, 0.8976], ["O", 0.172, 0.3467, 0.6257], ["O", 0.6797, 0.8608, 0.966], ["O", 0.031, 0.0592, 0.6955], ["O", 0.0635, 0.2894, 0.7345], ["O", 0.6623, 0.3257, 0.9621], ["O", 0.5207, 0.9009, 0.7439], ["O", 0.5636, 0.1897, 0.7901], ["O", 0.3539, 0.6677, 0.9663], ["Y", 0.541, 0.6199, 0.8678], ["O", 0.5181, 0.5253, 0.6269], ["Y", 0.9258, 0.7309, 0.7764], ["Y", 0.5332, 0.3367, 0.9292], ["O", 0.4813, 0.4393, 0.8307], ["O", 0.7482, 0.7931, 0.7917], ["O", 0.9929, 0.9928, 0.6264], ["O", 0.9896, 0.2798, 0.9141], ["O", 0.3311, 0.6673, 0.6284], ["Y", 0.1127, 0.1661, 0.6543], ["Al", 0.6675, 0.6743, 0.6482], ["Al", 0.2076, 0.8972, 0.8203], ["O", 0.8762, 0.3257, 0.7821], ["O", 0.5205, 0.4995, 0.9613], ["O", 0.7546, 0.1082, 0.6928], ["O", 0.2754, 0.8381, 0.8491], ["O", 0.201, 0.6383, 0.9161], ["O", 0.9907, 0.0009, 0.9657], ["Y", 0.4992, 0.3483, 0.6552], ["O", 0.0625, 0.6748, 0.7462], ["Y", 0.8713, 0.6279, 0.8606], ["O", 0.4447, 0.8997, 0.6862], ["Y", 0.6722, 0.5016, 0.7221], ["Y", 0.2143, 0.2818, 0.8341], ["Y", 0.331, 0.9698, 0.6565], ["O", 0.3163, 0.0083, 0.7302], ["O", 0.673, 0.3391, 0.6274], ["O", 0.1698, 0.8386, 0.9663], ["O", 0.0812, 0.98, 0.7661]]}, "definitions": "The barrier for holes is the channel's valence edge less the insulator's, and that for electrons is the insulator's conduction edge less the channel's. By our own rule, the glass's valence edge passes over one filled level for every 20 anions, which in oxides usually puts it 0.2 to 0.7 eV under the highest, and with nitrogen can put it further. Its conduction edge passes over up to as many empty levels that are spread over fewer than ten atoms.", "run_times": ["r²SCAN and HSE06 on the channel's crystal (8 atoms): 8 s on 16 vCPUs (Intel Xeon).", "melt, quench and vibrations of the glass with PET-MAD, 6 runs (100 atoms): 1,628 to 1,835 s each on 4 vCPUs (AMD EPYC, Intel Xeon).", "r²SCAN relaxation of the glass in the DFT code, 6 runs (100 atoms): 88 to 340 s each on 16 vCPUs (AMD EPYC, Intel Xeon).", "levels of the glass in the DFT code, once with HSE06 and twice with dielectric-dependent PBE0, 6 runs (100 atoms): 212 to 380 s each on 16 vCPUs (AMD EPYC, Intel Xeon).", "melt and quench of the insulator on the channel with PET-MAD, 10 runs (280 atoms): 792 to 1,312 s each on 16 vCPUs (AMD EPYC, Intel Xeon).", "r²SCAN relaxation of the stack in the DFT code, 10 runs (376 atoms): 216 to 580 s each on 16 vCPUs (AMD EPYC, Intel Xeon)."]}